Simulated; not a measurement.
{"formula": "MgInGa6", "space_group": "Pmm2", "property": "orbital make-up of the electronic states", "method": {"name": "r²SCAN, with Löwdin's projections of the states", "program": "our DFT code", "known_error": "In our tests on 61 crystals, our DFT code and VASP agreed within 0.05 eV on a centre and 1 point on a share nine times in ten, but another choice of orbitals often changes a share by 10 to 60% of itself, and typically moves a centre by 0.1 eV, or by 0.3 for an early metal's d and 0.7 for a metal's p."}, "notes": ["Our DFT code projects the states on free atoms' orbitals, made orthogonal by Löwdin's method, and our own script averages over energy, so counts and shares are approximate.", "A shell's centre is the mean energy of the middle 80% of its filled states, over all its element's atoms, and its marks are the means around their 10% and 90% points. Its count includes its share of the bonds, so a formally empty shell has one too.", "Energies are from the Fermi level, and states are counted down to −17 eV. A shell may have gaps between its marks, so its centre is a mean and needn't be a level. Weight in a distant band can pull a mark far out, and the centre too.", "Densities of states are of both spins, and are converged to about 5%, except beside narrow peaks and in dips. Those at the Fermi level are averaged over about 0.1 eV, so beside a steep edge they take in its tail.", "The rest of the states lies in shells that aren't named, such as most elements' outer s, or in no orbital, as between the atoms. Most metals' empty p shells aren't projected on, so their neighbours' counts and shares take in part of that weight.", "These states are calculated without spin–orbit coupling, which would split In 5p."], "caution": "The crystal's structure or ground state is in some doubt; see the notes after the results.", "values": {"filled_shells": {"In 5s": {"electrons_per_atom": 1.2, "centre_eV": -4.48, "lower_mark_eV": -8.9, "upper_mark_eV": -0.9}, "In 5p": {"electrons_per_atom": 1.7, "centre_eV": -4.01, "lower_mark_eV": -9.1, "upper_mark_eV": -0.6}, "Ga 4s": {"electrons_per_atom": 1.2, "centre_eV": -5.88, "lower_mark_eV": -10.2, "upper_mark_eV": -1.3}, "Ga 4p": {"electrons_per_atom": 2.1, "centre_eV": -3.92, "lower_mark_eV": -8.8, "upper_mark_eV": -0.7}}, "states_at_the_fermi_level_per_eV_per_atom": 0.35, "mean_states_per_eV_per_atom_in_ranges_from_the_fermi_level": {"−1.5 to 0 eV": 0.36, "−0.3 to 0 eV": 0.36, "0 to 0.3 eV": 0.35, "0 to 1.5 eV": 0.36}, "shares_at_the_fermi_level_percent": {"Ga 4p": 61, "Ga 4s": 18, "In 5p": 9, "In 5s": 4, "the rest": 7}, "states_at_the_fermi_level_per_eV_per_atom_of_its_element": {"In 5s": 0.12, "In 5p": 0.25, "Ga 4s": 0.086, "Ga 4p": 0.28}}, "structure": {"cell": {"a": 3.979, "b": 6.219, "c": 6.387}, "sites": [["Mg", "1a", 0, 0, 0], ["In", "1d", 0.5, 0.5, 0.1042], ["Ga", "1b", 0, 0.5, 0.7695], ["Ga", "1c", 0.5, 0, 0.3273], ["Ga", "2g", 0, 0.2843, 0.3979], ["Ga", "2h", 0.5, 0.2095, 0.7084]], "relaxed_in": "r²SCAN", "starting_structure": "a calculated one from the Alexandria database"}, "ground_state": {"method": "r²SCAN", "program": "our DFT code", "energy_above_hull_meV_per_atom": 95, "magnetic_order": "none"}, "notes_on_the_results": {"notes": ["Within 1.5 eV of the Fermi level the density of states, per eV and atom and averaged over about 0.1 eV, is highest (0.42) at +1.45 eV. Within 1.5 eV of the Fermi level it is lowest (0.33) at +1.20 eV.", "The remaining notes are on the crystal's structure and ground state.", "The crystal's relaxation moved far from the starting structure."]}, "run_times": {"this_property": ["Our DFT code, r²SCAN single point with density of states (8 atoms, 324 k-points, 2,057-point k-mesh for the density of states): 21 s on 16 vCPUs (AMD EPYC)."]}}